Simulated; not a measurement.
{"property": "binding energies and charge levels of a defect pair", "host": "wurtzite GaN", "formula": "GaN", "space_group": "P6_3mc", "defect": "Be on a site of Ga next to S on a site of N", "symbol": "Be_Ga–S_N", "method": "The defects' values and the gaps are calculated by DFT, and not measured. The main ones are the hybrid HSE06's, with r²SCAN's beside them where those were obtained. The program is the DFT code, a plane-wave PAW code, at 420 eV, with one mean-value k-point in each supercell. In every functional the cell is held at r²SCAN's lattice, and the host's sites and the distances between them are r²SCAN's. At each charge r²SCAN relaxed many starts in the small cell (sites, bonds made or broken, spins and random moves), and the best of those in the main cell. HSE06 then relaxed the best few at the charges that might be stable, with further starts where a carrier might settle on one atom. Charged cells have Kumagai and Oba's correction (Phys. Rev. B 89, 195205), by our own code, with the static permittivity. Band edges are the perfect crystal's in the same functional, a hybrid's from a coarse mesh plus r²SCAN's change to a fine one, and they aren't shifted to the measured gap. As a check of the size, r²SCAN's lowest structures were relaxed again in the large cell. There is no spin–orbit coupling, dispersion term or vibrational energy. Each run's spin is collinear and fixed. Open shells with no net spin were tried only on dangling bonds in a covalent crystal, or where some moments had turned over by themselves. Holes on separate anions were mostly tried only with parallel spins, so their net spin is undecided.", "known_error": "Against 60 measured levels of pairs, most of them in Si and none a deep one in an oxide, this method's HSE06 missed by 0.09 eV on average and by at most 0.42, so close levels or spins may be in the wrong order, and 14 of the 60 came out metastable or at or beyond a band's edge. Against 18 measured binding energies HSE06 missed by 0.21 eV on average and by at most 0.74, nearly always binding too strongly. Other functionals' values weren't checked against measurements. Levels in wide-gap oxides and nitrides are probably less sure, since they move with the share of exact exchange. The large cell moved about 95% of r²SCAN's levels and bindings by 0.09 eV or less, though it tends to move a layered host's further. Searching 61 defects again, with three times the random moves, found a lower state in HSE06 for 5 of them, by 0.2 to 0.5 eV, and at 7 of 183 stable charges.", "definitions": "The two parts are nearest neighbours of their kinds of site, and an interstitial lies beside its partner or on an atom beside it. A binding energy is the separate parts' energy less the pair's, so it's positive where they attract. At a fixed charge the parts share it in the cheapest way that their counted states allow, which may leave a hole (h⁺) or an electron (e⁻) to the crystal. At a given Fermi level each has its own stable charge, and electrons come and go at that level. A neutral defect is the lowest of its neutral state and its charged ones with their carriers given to the crystal, at the band's edge or self-trapped. Each charge has the lowest sites, shape and spin that were found for it, so a level may join states on unlike sites. Levels are thermodynamic. Stable charges, structures and unlabelled values are HSE06's. A level at or just beyond an edge is of a localised state, and may lie inside the real gap, above all where HSE06's is too narrow. Another functional's values are for the same charges, from its own valence band, and may lie outside its own gap. They're left out where no such state was obtained in it, or its lowest isn't counted. A state isn't counted if a carrier has over 30% of its weight spread on the far half of the atoms, so shallow, hydrogen-like levels are missing, and such a donor or acceptor shows as charged across the gap. Nor is one in which the host breaks down at an extreme charge, by joining its anions with more holes than the parts bring or by further atoms leaving their sites, though most that have a milder charge's shape do count, as do most pairs with v_O at +2. Such states weren't searched in full. A state's energy is its cell's less the perfect cell's, with its electrons exchanged at the valence band's top and no reservoir for its atoms. Its nearest atoms are in Å from its middle. An atom's moment is the spin in its share of the cell, which can be a neighbour's dangling bond's. A small v is a vacancy.", "notes_with_values_in_HSE06_unless_they_name_another_method": [], "band_gap_eV": {"HSE06": 3.2, "r2SCAN": 2.35}, "binding_energies": {"at_fixed_charge": [{"reaction": "Be_Ga(-1) + S_N(+1) → Be_Ga–S_N(0)", "binding_eV": {"HSE06": 1.21, "r2SCAN": 1.16, "r2SCAN_in_the_large_cell": 1.13}}], "by_fermi_level_in_HSE06": [{"fermi_level": "the valence band's top", "reaction": "Be_Ga(0) + S_N(+1) + e⁻ → Be_Ga–S_N(0)", "binding_eV": {"HSE06": 0.8}}, {"fermi_level": "mid-gap", "reaction": "Be_Ga(-1) + S_N(+1) → Be_Ga–S_N(0)", "binding_eV": {"HSE06": 1.21}}, {"fermi_level": "the conduction band's bottom", "reaction": "Be_Ga(-1) + S_N(+1) → Be_Ga–S_N(0)", "binding_eV": {"HSE06": 1.21}}], "between_neutral_defects_in_HSE06": {"binding_eV": {"HSE06": 4.0}, "with_their_carriers_in_the_crystal": ["S_N(+1)"]}, "further_apart_in_r2SCAN": {"charge": 0, "about": "Some pairings beyond nearest neighbours, on the nearest pair's kinds of site, each relaxed once at its spin, with no search. A negative energy means that it's bound more strongly.", "pairings": [{"sites_apart_Å": 3.23, "energy_above_the_nearest_pair_eV": {"r2SCAN": 0.83}}, {"sites_apart_Å": 3.73, "energy_above_the_nearest_pair_eV": {"r2SCAN": 0.8}}, {"sites_apart_Å": 3.74, "energy_above_the_nearest_pair_eV": {"r2SCAN": 0.78}}, {"sites_apart_Å": 4.54, "energy_above_the_nearest_pair_eV": {"r2SCAN": 0.74}}]}}, "stable_charges_in_HSE06": [0], "charge_transition_levels": [], "parts_alone": {"Be_Ga": {"stable_charges_in_HSE06": [0, -1], "charge_transition_levels": [{"transition": "(0/-1)", "above_valence_band_eV": {"HSE06": 0.41, "r2SCAN": -0.09}, "below_conduction_band_in_HSE06_eV": 2.79}]}, "S_N": {"stable_charges_in_HSE06": [1], "charge_transition_levels": []}}, "states": [{"method": "HSE06", "charge": 2, "stable_for_fermi_levels_eV": null, "net_spin_μB": 0, "structure": "One Be lies 0.53 Å from a 4-fold site of Ga, with 3 N at 1.67 to 1.77 Å and 1 S at 2.09 Å. One S lies 0.66 Å from a 4-fold site of N, with 1 N at 1.79 Å, 1 Be at 2.09 Å and 2 Ga at 2.30 to 2.32 Å. Those two atoms are 2.09 Å apart. Of the host's other atoms, these have drawn apart: Ga–N from 1.95 to 2.96 Å.", "energy_eV": {"HSE06": 3172.213}, "of_which_Kumagai_Oba_correction_eV": 0.559}, {"method": "HSE06", "charge": 1, "stable_for_fermi_levels_eV": null, "net_spin_μB": 1, "structure": "One Be lies 0.49 Å from a 4-fold site of Ga, with 2 N at 1.64 Å and 1 S at 2.06 Å. One S lies on a 4-fold site of N, with 1 Be at 2.06 Å and 3 Ga at 2.26 to 2.30 Å. Those two atoms are 2.06 Å apart. Its largest moments, in μB, are 0.76 on N.", "energy_eV": {"HSE06": 3171.862}, "of_which_Kumagai_Oba_correction_eV": 0.136}, {"method": "HSE06", "charge": 0, "stable_for_fermi_levels_eV": [0.0, 3.2], "net_spin_μB": 0, "structure": "One Be lies 0.34 Å from a 4-fold site of Ga, with 3 N at 1.76 to 1.77 Å and 1 S at 2.14 Å. One S lies on a 4-fold site of N, with 1 Be at 2.14 Å and 3 Ga at 2.25 to 2.26 Å. Those two atoms are 2.14 Å apart.", "energy_eV": {"HSE06": 3171.602}, "of_which_Kumagai_Oba_correction_eV": 0, "nearest_atoms": ["Be 0.00 -1.00 0.37", "S 0.00 1.00 -0.37", "N 1.50 -1.60 -0.34", "N -1.50 -1.60 -0.34", "N 0.00 -0.73 2.11", "Ga 1.78 2.18 0.33", "Ga -1.79 2.18 0.33", "Ga 0.00 1.15 -2.62"], "next_state_found": {"method": "HSE06", "higher_by_eV": {"HSE06": 0.05}, "net_spin_μB": 0, "structure": "One Be lies 0.36 Å from a 4-fold site of Ga, with 3 N at 1.76 Å and 1 S at 2.15 Å. One S lies on a 4-fold site of N, with 1 Be at 2.15 Å and 3 Ga at 2.24 Å. Those two atoms are 2.15 Å apart."}}], "search": {"charges_tried": [-2, -1, 0, 1, 2, 3, 4], "r2SCAN_relaxations_in_the_small_cell": 282, "r2SCAN_relaxations_in_the_main_cell": 16, "HSE06_relaxations": 7}, "host_crystal": {"lattice": "relaxed in r²SCAN", "primitive_cell_Å": ["3.1830 0.0000 0.0000", "-1.5915 2.7566 0.0000", "0.0000 0.0000 5.1833"], "atoms_Å": ["Ga 0.0000 1.8377 0.0001", "Ga 1.5915 0.9189 2.5917", "N 0.0000 1.8377 1.9530", "N 1.5915 0.9189 4.5447"], "static_permittivity_in_r2SCAN_xx_yy_zz": [9.6, 9.6, 10.6], "supercells": {"small": {"atoms": 72, "nearest_image_Å": 9.9}, "main": {"atoms": 156, "nearest_image_Å": 12.6, "matrix": [[3, -1, 1], [-2, -3, 2], [1, -2, -2]], "k_point": [0.23, 0.27, 0.25]}, "large": {"atoms": 312, "nearest_image_Å": 16.4}}}, "run_times": ["search of many r²SCAN relaxations, four at a time, in the small cell, 11 runs (72 atoms): 332 to 1,231 s each on 16 vCPUs (AMD EPYC).", "r²SCAN relaxation, in the main cell, 22 runs: 49 to 217 s each on 8 vCPUs (AMD EPYC, Intel Xeon).", "HSE06 band edges, in the primitive cell (4 atoms): 11 s on 32 vCPUs (AMD EPYC).", "r²SCAN band edges, in the primitive cell, 2 runs (4 atoms): 6 to 9 s each on 32 vCPUs (AMD EPYC).", "HSE06 relaxation, in the main cell, 8 runs: 6 to 24 s each on one H100.", "r²SCAN relaxation, in the large cell: 58 s on 32 vCPUs (AMD EPYC).", "r²SCAN relaxation, in the large cell: 6 s on one H100."]}